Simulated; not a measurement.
{"formula": "Ti2AlC", "space_group": "P6_3/mmc", "property": "surface energy and work function", "of": {"face": "(0 0 0 1)", "terminations": ["Al, with Ti at 2.29 Å beneath it as cut", "Ti, with C at 1.14 Å beneath it as cut"]}, "method": {"name": "r²SCAN on a slab", "program": "dft", "known_error": "In our r²SCAN tests, work functions were 0.2 eV too low on average and up to 0.7 (37 faces of 16 crystals), and five elements' mean surface energies within 21% of measurement; compounds' are untested."}, "notes": ["The surface stress is rough: in our test on one face of a metal, it went from 0.8 to 1.9 N/m with the mesh and the thickness.", "The cut breaks 37.1 Ti–Al (2.89 Å) bonds per nm², for the two new faces together.", "The slab's two sides differ, so its energy and stress are their means, and any pair of numbers is in the order of the terminations.", "The slab is bare and stoichiometric. A learned potential (PET-OMat) chose its cut and starting positions, from which r²SCAN relaxed it, with its middle held. A reconstruction may have been missed, and no other thickness was tried."], "values": {"mean_surface_energy_J_per_m2": 2.16, "work_function_eV": [4.23, 4.73], "mean_tensile_surface_stress_averaged_over_directions_N_per_m": 2.0, "outer_atoms_move_out_from_slab_middle_A": [{"Al": -0.04}, {"Ti": -0.01}]}, "structure": {"cell": {"a": 3.055, "c": 13.717}, "sites": [["Ti", "4f", "1/3", "2/3", 0.5834], ["Al", "2c", "1/3", "2/3", 0.25], ["C", "2a", 0, 0, 0]], "relaxed_in": "r²SCAN", "starting_structure": "a calculated one from the Materials Project", "slab": {"atoms": 8, "thickness_A": 13.7, "surface_cell": {"a": 3.06, "b": 3.06, "gamma": 120.0}}}, "ground_state": {"method": "r²SCAN", "program": "dft", "energy_above_hull_meV_per_atom": 0, "magnetic_order": "none"}, "run_times": {"this_property": ["The learned potential PET-OMat, first guess at the structure, which DFT may not use (8 atoms): 10 s on 4 vCPUs (AMD EPYC).", "The learned potential PET-OMat, screening and relaxations of candidate slabs, 3 runs (at most 112 atoms): from 58 s (1 face) to 4.4 min (13 faces) on 16 vCPUs, summing to 6.7 min.", "r²SCAN relaxation in a fixed cell (8 atoms, 144 k-points, cell with vacuum, 4 steps): 31 s on 4 vCPUs (AMD EPYC).", "r²SCAN relaxation in a fixed cell, 3 runs (cell with vacuum): from 1.8 min (32 atoms, 36 k-points, 5 steps) to 7.7 min (64 atoms, 18 k-points, 6 steps) on 16 vCPUs (AMD EPYC), summing to 14 min.", "r²SCAN single point, 4 runs (8 atoms): from 10 s (324 k-points, cell with vacuum) to 2.4 min (1,800 k-points) on 4 vCPUs, summing to 4.5 min.", "r²SCAN single point, 4 runs: from 29 s (32 atoms, 72 k-points, cell with vacuum) to 2.9 min (64 atoms, 36 k-points, cell with vacuum) on 16 vCPUs (AMD EPYC), summing to 5.1 min.", "Together these used 7.1 vCPU-hours.", "These runs were for 4 cuts of its faces together."]}}